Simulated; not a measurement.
{"formula": "C2H2N4O3", "space_group": "P2_1/c", "property": "relaxed structure and formation energy", "method": {"name": "r²SCAN+rVV10", "program": "dft", "known_error": "On molecular and organic crystals with hydrogen in our tests, none with a Hubbard U, it put 14 formation energies 0.1 eV per atom below their measured enthalpies, and made volumes 5% too small, on average. Its competing phases and elements may have used any of our builds. Put on one zero, their energies agreed within 0.13 meV per atom in nine of ten, but about one magnetic run in fifty ended in another state."}, "notes": ["The hull is built from a list of measured and predicted phases of these elements, in the same method. Most of those were relaxed by a learned potential and then loosely by DFT, which in a few left the potential's cell as it was.", "The cohesive energy is relative to free atoms, and not to free molecules.", "An organic compound can lie far above the hull and still keep, since its bonds change only over high barriers.", "The groups are judged by their atoms' distances, and leave out bonds to metals.", "A label such as C1 counts that element's sites, in the structure's order.", "The formation energy is relative to graphite, H₂ molecules, O₂ molecules and N₂ molecules.", "Our list of phases has no other structure of this formula, so none was compared.", "In a crystal of molecules, the gap in r²SCAN+rVV10 was typically 35 to 45% narrower than by G₀W₀ in our tests."], "structure": {"cell": {"a": 9.302, "b": 5.327, "c": 8.937, "beta": 102.99}, "sites": [["C", "4e", 0.201, 0.2388, 0.2737], ["C", "4e", 0.2635, 0.5472, 0.1413], ["H", "4e", 0.0431, -0.0239, 0.6786], ["H", "4e", 0.4248, 0.0994, 0.3121], ["O", "4e", 0.134, 0.6256, 0.5195], ["O", "4e", 0.1359, 0.088, 0.3387], ["O", "4e", 0.362, 0.6738, 0.4995], ["N", "4e", 0.1492, 0.0481, 0.6926], ["N", "4e", 0.2527, 0.7347, 0.5465], ["N", "4e", 0.3464, 0.228, 0.2638], ["N", "4e", 0.3848, 0.0816, 0.6818]], "relaxed_in": "r²SCAN+rVV10", "before_relaxation": {"source": "a measured one from the Crystallography Open Database", "space_group": "P2_1/c", "cell": {"a": 9.319, "b": 5.461, "c": 9.047, "beta": 101.33}, "sites": [["C", "4e", 0.2013, 0.2406, 0.2749], ["C", "4e", 0.2622, 0.5433, 0.1428], ["H", "4e", 0.055, 0.005, 0.682], ["H", "4e", 0.415, 0.14, 0.302], ["O", "4e", 0.1301, 0.6387, 0.5236], ["O", "4e", 0.137, 0.0905, 0.3399], ["O", "4e", 0.3587, 0.6758, 0.5025], ["N", "4e", 0.1478, 0.0544, 0.694], ["N", "4e", 0.2493, 0.7401, 0.5492], ["N", "4e", 0.3462, 0.2362, 0.2643], ["N", "4e", 0.3845, 0.0728, 0.6821]]}}, "values": {"formation_energy_eV_per_atom": -0.27, "energy_above_hull_meV_per_atom": 440, "cohesive_energy_eV_per_atom": 4.62, "band_gap_eV": 2.3, "gap_is_direct": false, "least_direct_gap_eV": 2.31, "density_g_per_cm3": 2.0, "volume_Å3_per_atom": 9.81, "magnetic_order": "none", "covalent_groups_of_non_metals_per_formula_unit": {"C2H2N4O3": 1}, "dimensions_of_bonding": 0, "is_polar": false, "nearest_neighbours_Å": {"H–N": 1.02, "O–N": 1.22, "C–O": 1.23, "C–N": 1.3}, "neighbours": {"C1": "1 O at 1.23 Å and 2 N at 1.37 and 1.38 Å", "C2": "3 N (1 at 1.30, 1 at 1.35 and 1 at 1.43 Å)", "H1": "1 N at 1.04 Å, facing 1 O at 1.67 Å (N–H···O 170°)", "H2": "1 N at 1.02 Å, facing 1 N at 2.01 Å (N–H···N 151°)", "O1 and O3": "1 N at 1.22 to 1.23 Å", "O2": "1 C at 1.23 Å", "N1": "1 H at 1.04 Å and 2 C at 1.35 and 1.37 Å (C–N–C 106°)", "N2": "2 O at 1.22 and 1.23 Å (126° apart) and 1 C at 1.43 Å", "N3": "1 H at 1.02 Å, 1 N at 1.35 Å and 1 C at 1.38 Å (N–N–C 113°)", "N4": "1 C at 1.30 Å and 1 N at 1.35 Å (C–N–N 103°)"}, "lowest_mixture_of_other_formulas": [{"formula": "C3H3O3N3", "space_group": "C2/c", "share_of_atoms": 0.424, "formation_energy_eV_per_atom": -0.711, "structure_is_from": "the Materials Project"}, {"formula": "N2", "space_group": "P4_2/mnm", "share_of_atoms": 0.242, "formation_energy_eV_per_atom": -0.047, "structure_is_from": "the Materials Project"}, {"formula": "CO2", "space_group": "Pa-3", "share_of_atoms": 0.182, "formation_energy_eV_per_atom": -1.384, "structure_is_from": "the Materials Project"}, {"formula": "NH4HCO3", "space_group": "Pccn", "share_of_atoms": 0.151, "formation_energy_eV_per_atom": -0.965, "structure_is_from": "the Materials Project"}], "energy_above_that_mixture_meV_per_atom": 440}, "measured": ["Measured at 150 K: a = 9.319 Å, b = 5.461 Å, c = 9.047 Å and β = 101.33° (Bolotina et al., Journal of Applied Crystallography, 2003; COD 2300005). The relaxed volume is 4.4% smaller. In the measured cell, the relaxed fractional coordinates put every atom but H within 0.10 Å of its measured place, and every H within 0.25 Å. A measured place of H is often rough, above all where it was found with X-rays, which hardly see H and put it too near the atom that it is bonded to.", "Measured: volume 10.33 Å³/atom (200 K, diffraction).", "Measured: volume 10.23 Å³/atom (100 K, diffraction).", "Measured: volume 10.20 Å³/atom (100 K, diffraction)."], "notes_on_the_results": {"notes": ["DFT reaches this structure both by itself and after a learned potential has taken the relaxation's first steps. No distortion of lower symmetry was looked for, except any that an order of spins or orbitals brings, so the crystal may be unstable against one.", "The strongest bonds, judged by their lengths, form separate C₂H₂O₃N₄ groups, and the shortest contact between those is H–O at 1.67 Å. Between atoms other than H it is O–N at 2.70 Å.", "The relaxed crystal is itself among the listed phases, and the Materials Project or the COD lists a sample in its space group.", "No moments survive from a start with parallel spins.", "The band gap is indirect, from a point near k = (0, 0.25, 0) to a point near k = (0, 0.43, 0). At their nearest, the two edges' k-points lie 0.22 Å⁻¹ apart. The least direct gap lies at a point near k = (0, 0.4, 0). Here k is in the reciprocal axes of the conventional cell."]}, "run_times": {"relaxation_and_ground_state": ["The learned potential PET-MAD, first guess at the structure, which DFT may not use (44 atoms): 16 s on 4 vCPUs (Intel Xeon).", "r²SCAN+rVV10 single point, 2 runs (44 atoms, 24 k-points, spin-polarised): 6 s each on 16 vCPUs (AMD EPYC).", "r²SCAN+rVV10 relaxation, 4 runs (44 atoms): from 8 s (18 k-points, 8 steps) to 13 s (24 k-points, 14 steps) on 16 vCPUs (AMD EPYC), summing to 38 s.", "r²SCAN+rVV10 single point with band energies, 3 runs (44 atoms, 24 k-points): from 10 s (bands at 78 k-points) to 15 s (bands at 47 k-points) on 16 vCPUs, summing to 35 s.", "Together these used 24 vCPU-minutes."]}}